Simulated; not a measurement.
{"formula": "IrV2S6", "space_group": "P-1", "property": "band gap", "method": {"name": "HSE06, without phonons or spin–orbit coupling, but for the values that name the coupling", "program": "dft", "known_error": "In our tests on 44 magnetic insulators of 3d metals, HSE06 missed the measured gap, mostly an edge of absorption, by 0.7 eV on average, and was usually too wide."}, "notes": ["HSE06 can open a false gap in a magnetic chalcogenide, pnictide or intermetallic compound of V, Cr, Fe, Co or Ni that is really a metal, or make a real gap far too wide: in one of our tests three times the measured one.", "That is with the moments along c, and is only an estimate, since a magnet's band edges may be other states in the two methods.", "Coordinates of k are in the reciprocal axes of the conventional cell.", "The remaining notes are on the crystal's structure and ground state.", "r²SCAN+rVV10 can choose the wrong magnetic order, or give one to a crystal that really has none."], "structure": {"cell": {"a": 6.743, "b": 7.71, "c": 7.74, "alpha": 65.91, "beta": 77.1, "gamma": 64.33}, "sites": [["Ir", "2i", 0.2434, 0.0136, 0.4773], ["V", "2i", 0.0782, 0.7005, 0.7991], ["V", "2i", 0.3597, 0.3344, 0.1651], ["S", "2i", 0.032, 0.576, 0.1667], ["S", "2i", 0.1244, 0.7551, 0.4912], ["S", "2i", 0.2377, 0.9055, 0.8162], ["S", "2i", 0.2795, 0.0838, 0.1477], ["S", "2i", 0.3912, 0.2338, 0.489], ["S", "2i", 0.4535, 0.4425, 0.8447]], "relaxed_in": "r²SCAN+rVV10", "starting_structure": "a calculated one from the Alexandria database"}, "values": {"band_gap_eV": 1.27, "gap_type": "indirect", "valence_top_at": "zone-boundary point k = (0, 0, 0.5)", "conduction_bottom_at": "zone-boundary point k = (0, 0.5, 0)", "least_direct_gap_eV": 1.31, "least_direct_gap_at": "zone-boundary point k = (0, 0, 0.5)", "band_gap_with_spin_orbit_eV": 1.27, "sizes_of_the_largest_moments_within_atomic_spheres_μB": {"V": 0.9}}, "ground_state": {"method": "r²SCAN+rVV10", "program": "dft", "energy_above_hull_meV_per_atom": 61, "band_gap_eV": 0.67, "band_gap_with_spin_orbit_eV": 0.67, "magnetic_order": "antiferromagnetic", "kind_of_order_is_decided_in_this_method": false}, "notes_on_the_results": {"notes": ["Spin–orbit coupling doesn't change the gap in r²SCAN+rVV10 on this structure, and so is taken not to change HSE06's.", "The remaining notes are on the crystal's structure and ground state.", "The crystal's relaxation began in space group C2/m with 9 atoms in the primitive cell, and didn't keep that symmetry.", "Against the structure on which the magnetic orders were first compared, the lowest one's relaxation shifts atoms by up to 0.41 Å."]}, "run_times": {"this_property": ["HSE06 single point with band energies (18 atoms, 3×3×3 k-mesh, bands at 8 k-points, spin-polarised): 1.7 min on 16 vCPUs (AMD EPYC)."]}}